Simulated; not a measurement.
{"formula": "InCr2VO6", "space_group": "R3", "property": "refractive index and optical absorption", "method": {"name": "r²SCAN+U by independent particles, moved to HSE06's gap, without excitons, local fields, phonons or spin–orbit coupling", "program": "dft", "known_error": "We have no test on magnets, and in our tests on 54 other crystals with direct gaps over 1.2 eV, it missed the refractive index measured below the gap by 3% on average."}, "notes": ["In a magnet one shift for all transitions is crude, and those within an ion's own shell, which colour many such crystals, are missing.", "Spin–orbit coupling, which is left out, may change the gap and this spectrum.", "The onsets share the error of HSE06's gap. In our tests on 44 magnetic insulators of 3d metals, HSE06 missed the measured gap, mostly an edge of absorption, by 0.7 eV on average, and was usually too wide.", "The remaining notes are on the crystal's structure and ground state.", "In our tests on oxides, the gap in r²SCAN with a U missed measured ones by 0.5 eV on average, and was about as often too wide as too narrow.", "r²SCAN+U can choose the wrong magnetic order, or give one to a crystal that really has none."], "structure": {"cell": {"a": 5.143, "c": 13.78}, "sites": [["In", "3a", 0, 0, 0], ["Cr", "3a", 0, 0, 0.2084], ["Cr", "3a", 0, 0, 0.7143], ["V", "3a", 0, 0, 0.5104], ["O", "9b", 0.0306, 0.3488, 0.7843], ["O", "9b", 0.0584, 0.6983, 0.2796]], "relaxed_in": "r²SCAN+U (U = 1 eV on Cr and 1 eV on V)", "starting_structure": "a calculated one from the Alexandria database"}, "values": {"refractive_index_at_long_wavelengths": 2.17, "electronic_permittivity": 4.7, "refractive_index_at_589_nm": 2.24, "refractive_index_at_589_nm_by_polarisation": {"across c": 2.25, "along c": 2.21}, "birefringence_at_long_wavelengths": 0.032, "birefringence_at_589_nm": 0.035, "abbe_number": 22, "onset_of_direct_absorption_at_1_per_μm_eV": 3.26, "onset_above_band_gap_eV": 0.04, "onset_of_direct_absorption_at_10_per_μm_eV": 3.84, "direct_absorption_at_589_nm_per_μm": 0, "efficiency_of_an_ideal_solar_cell_0.5_μm_thick_by_direct_absorption_percent": 1.5}, "ground_state": {"method": "r²SCAN+U", "program": "dft", "energy_above_hull_meV_per_atom": 40, "magnetic_order": "antiferromagnetic"}, "notes_on_the_results": {"notes": ["Every transition is moved up by 1.54 eV, which makes the least direct gap 3.26 eV, as in HSE06. The band gap in HSE06 is 3.22 eV, and without phonons nothing is absorbed between the two.", "The transition across r²SCAN+U's least direct gap is weak: its Kane energy 2|p|²/m is 0.03 eV, as a mean over polarisations (0.04 across c and 0.00 along c). That is summed over the 2 transitions within about 0.03 eV of the lowest. The first transition at that point whose mean Kane energy is 1 eV or more lies 2.93 eV higher.", "The polarisations' onsets lie close together: their spread, from where one reaches 1 per μm to where all do, is 0.04 eV.", "Up to 10 eV, the mean ε₂, smoothed, has peaks of 1.6 at 3.9 eV, 1.5 at 4.5 eV and 7.0 at 8.0 eV."]}, "run_times": {"this_property": ["HSE06 single point with band energies (20 atoms, 32 k-points, bands at 2 k-points, spin-polarised): 65 s on 16 vCPUs (AMD EPYC).", "r²SCAN+U single point with independent-particle optics, 2 runs (20 atoms, 196 k-points, spin-polarised): 33 s (1 k-point for the optics, 57 empty bands) and 17 min (81 empty bands) on 16 vCPUs (AMD EPYC).", "Together these used 5.0 vCPU-hours."]}}